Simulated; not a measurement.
{"formula": "CrPtGa", "space_group": "Cm", "property": "relaxed structure and formation energy", "method": {"name": "r²SCAN", "program": "our DFT code", "known_error": "On magnetic metals in our tests, it missed measured formation enthalpies by 0.08 eV per atom and volumes by 2% on average. Its competing phases and elements may have used any of our builds. Put on one zero, their energies agreed within 0.13 meV per atom in nine of ten, but about one magnetic run in fifty ended in another state."}, "notes": ["A learned potential took the relaxation's first steps, and DFT finished it. No distortion of lower symmetry was looked for, except any that an order of spins or orbitals brings, so the crystal may be unstable against one.", "The values with spin–orbit coupling rest on a further run, with no atom moved and the spins started along c. All the others leave it out. In our tests on six compounds, our DFT code and VASP differed by 0.01 eV per atom on average in the coupling's effect on the formation energy.", "The hull is built from a list of measured and predicted phases of these elements, in the same method. Most of those were relaxed by a learned potential and then loosely by DFT, which in a few left the potential's cell as it was.", "In our tests the cohesive energies of 22 transition metals missed by 0.4 eV per atom on average, and a compound carries its elements' errors in proportion.", "The states at the Fermi level are averaged over about 0.1 eV.", "A label such as Cr1 counts that element's sites, in the structure's order.", "The formation energy is relative to antiferromagnetic bcc Cr, fcc Pt and α-Ga.", "r²SCAN puts the magnetic metals Cr, Fe and Co too low in energy beside many of their compounds, so one that has been made can seem unstable, most of all where that element is among its competing phases. In our tests, the formation energies of CoSb, Co₂P, Zr₂Co, HfCo₂, FeGe, FeSi and Cr₃Si lay about 0.1 to 0.2 eV per atom above measured ones, but those of Pt's alloys with Cr or Fe (CrPt₃, FePt, FePt₃ and Fe₃Pt) lay about as far below.", "r²SCAN can give a metal moments that are too large, or that the real one lacks, and can choose the wrong order.", "r²SCAN's large moments on Cr made several metals' volumes over 5% too large in our tests."], "caution": "Some of these results are doubtful; see the notes after them.", "values": {"formation_energy_eV_per_atom": -0.447, "energy_above_hull_meV_per_atom": 112, "cohesive_energy_eV_per_atom": 4.45, "band_gap_eV": 0.0, "states_at_fermi_level_per_eV_per_atom": 0.32, "unenhanced_sommerfeld_coefficient_mJ_per_K2_per_mol_of_atoms": 0.75, "density_g_per_cm3": 12.02, "volume_Å3_per_atom": 14.59, "magnetic_order": "ferrimagnetic", "kind_of_order_is_decided_in_this_method": true, "net_moment_μB_per_formula_unit": 0.17, "formation_energy_with_spin_orbit_eV_per_atom": -0.429, "band_gap_with_spin_orbit_eV": 0.0, "states_at_fermi_level_with_spin_orbit_per_eV_per_atom": 0.32, "dimensions_of_bonding": 3, "is_polar": true, "nearest_neighbours_Å": {"Pt–Ga": 2.61, "Cr–Ga": 2.64, "Cr–Cr": 2.66}, "neighbours": {"Cr1": "5 Ga at 2.64 to 2.88 Å, 3 Cr (1 at 2.66 and 2 at 2.70 Å) and 4 Pt (2 at 2.75 and 2 at 2.79 Å) [cuboctahedron]", "Cr2": "3 Cr (1 at 2.66 and 2 at 2.70 Å), 5 Pt (3 at 2.72, 1 at 2.74 and 1 at 2.81 Å) and 4 Ga (2 at 2.74 and 2 at 2.76 Å) [cuboctahedron]", "Pt1": "6 Ga at 2.61 to 3.01 Å, 4 Cr (1 at 2.72, 2 at 2.75 and 1 at 2.81 Å) and 2 Pt at 2.92 Å [cuboctahedron]", "Pt2": "5 Ga (2 at 2.62, 2 at 2.71 and 1 at 2.82 Å), 5 Cr (2 at 2.72, 1 at 2.74 and 2 at 2.79 Å) and 2 Pt at 2.92 Å [cuboctahedron]", "Ga1": "5 Pt at 2.67 to 2.82 Å, 5 Cr (1 at 2.69, 2 at 2.72 and 2 at 2.74 Å) and 2 Ga at 2.96 Å [cuboctahedron]", "Ga2": "6 Pt at 2.61 to 3.01 Å, 4 Cr (1 at 2.64, 2 at 2.76 and 1 at 2.88 Å) and 2 Ga at 2.96 Å [cuboctahedron]"}, "lowest_mixture_of_other_formulas": [{"formula": "PtGa2", "space_group": "Fm-3m", "share_of_atoms": 0.5, "formation_energy_eV_per_atom": -0.63, "structure_is_from": "the Materials Project"}, {"formula": "CrPt", "space_group": "P4/mmm", "share_of_atoms": 0.333, "formation_energy_eV_per_atom": -0.477, "structure_is_from": "the Materials Project"}, {"formula": "Cr", "share_of_atoms": 0.167}], "energy_above_that_mixture_meV_per_atom": 28}, "structure": {"cell": {"a": 8.408, "b": 3.877, "c": 5.515, "beta": 103.09}, "sites": [["Cr", "2a", 0, 0, 0], ["Cr", "2a", 0.323, 0, 0.1548], ["Pt", "2a", 0.3501, 0, 0.672], ["Pt", "2a", 0.655, 0, 0.3348], ["Ga", "2a", 0.674, 0, 0.8311], ["Ga", "2a", 0.9855, 0, 0.474]], "relaxed_in": "r²SCAN", "before_relaxation": {"source": "a calculated one from the Alexandria database", "space_group": "Cm", "cell": {"a": 8.368, "b": 3.891, "c": 5.552, "beta": 103.13}, "sites": [["Cr", "2a", 0, 0, 0], ["Cr", "2a", 0.3241, 0, 0.1467], ["Pt", "2a", 0.3497, 0, 0.6677], ["Pt", "2a", 0.6568, 0, 0.3273], ["Ga", "2a", 0.6745, 0, 0.8331], ["Ga", "2a", 0.9874, 0, 0.4711]]}}, "notes_on_the_results": {"notes": ["The crystal lies 112 meV per atom above another structure of this formula, one built by analogy with a form of MnPtGa, in space group P6_3/mmc. That structure has a formation energy of −0.558 eV per atom and 14.9 Å³ per atom, and is listed with 6 atoms in its primitive cell. On its own mesh of k-points, that structure's gap is zero in r²SCAN."]}, "run_times": {"relaxation_and_ground_state": ["The learned potential PET-OMat, first guess at the structure, which DFT may not use (6 atoms): 9 s on 4 vCPUs (AMD EPYC).", "Our DFT code, r²SCAN single point, 8 runs (6 atoms, spin-polarised): from 13 s (108 k-points) to 25 s (450 k-points, light settings) on 4 vCPUs (AMD EPYC), summing to 2.9 min.", "Our DFT code, r²SCAN single point, 19 runs (spin-polarised): from 14 s (12 atoms, 200 k-points, light settings) to 40 s (24 atoms, 120 k-points, light settings) on 16 vCPUs (AMD EPYC), summing to 6.0 min.", "Our DFT code, r²SCAN relaxation, 5 runs (spin-polarised): from 21 s (12 atoms, 240 k-points, 4 steps) to 54 s (12 atoms, 240 k-points, 8 steps) on 16 vCPUs (AMD EPYC), summing to 2.8 min.", "Our DFT code, r²SCAN single point with band energies (6 atoms, 1,152 k-points, bands at 614 k-points, spin-polarised): 34 s on 16 vCPUs (AMD EPYC).", "Our DFT code, r²SCAN single point with density of states (6 atoms, 240 k-points, 1,920-point k-mesh for the density of states, spin-polarised): 21 s on 16 vCPUs (AMD EPYC).", "Our DFT code, r²SCAN+SOC single point with density of states (6 atoms, 240 k-points, 1,920-point k-mesh for the density of states): 64 s on 16 vCPUs (AMD EPYC).", "Together these used 3.1 vCPU-hours."]}}